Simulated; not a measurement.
{"formula": "Mg4Au5Ga", "space_group": "P4/mmm", "property": "optical response and colour of a metal", "method": {"name": "r²SCAN", "program": "dft", "known_error": "In our tests on 21 metals, its reflectance near 633 nm missed the measured one by 4 percentage points in the median, but by 19 to 28 in copper, TiN and AuAl₂, and in an earlier test by 38 in VN."}, "notes": ["The spectrum is that of independent particles, without local fields or spin–orbit coupling. The free electrons' damping isn't calculated, but taken as 0.1 eV. The transitions between bands are smeared by 0.1 eV, and their lifetimes, which would smooth peaks and dips, are left out.", "A reflectance is a flat surface's at normal incidence, and the colour is that of its mirror reflection in daylight. They and ε are means over polarisations. The film is free-standing and has that mean ε, and the sunlight is AM1.5G. The sphere is far smaller than the wavelength, and a value for a range is a mean over photon energy.", "r²SCAN puts the filled d bands of Au too high, so any transitions from them begin too low, in a true metal by some tenths of an eV.", "The lowest plasmon is taken as the first energy at which ε₁ rises through zero with an ε₂ under 2, or under 5 if that zero is sharp."], "structure": {"cell": {"a": 3.312, "c": 15.879}, "sites": [["Mg", "2g", 0, 0, 0.1012], ["Mg", "2g", 0, 0, 0.3026], ["Au", "1c", 0.5, 0.5, 0], ["Au", "2h", 0.5, 0.5, 0.2021], ["Au", "2h", 0.5, 0.5, 0.4018], ["Ga", "1b", 0, 0, 0.5]], "relaxed_in": "r²SCAN", "starting_structure": "a calculated one from the Alexandria database"}, "values": {"unscreened_plasma_energy_of_free_electrons_eV": 7.57, "least_unscreened_plasma_energy_over_polarisations_eV": 7.14, "polarisation_of_plasmon_and_onset": "none, as they are those of the mean ε", "lowest_plasmon_eV": null, "interband_onset_eV": null, "reflectance_percent": {"450 nm": 85, "550 nm": 85, "633 nm": 84, "650 nm": 84}, "permittivity_at_633_nm": {"ε1": -29, "ε2": 18}, "interband_ε2": {"0.5 eV": 103, "0.75 eV": 59, "1 eV": 36, "1.25 eV": 33, "1.5 eV": 34, "2 eV": 16, "3 eV": 3.5, "5 eV": 3.1}, "plasmonic_quality_−ε1/ε2_at_633_nm": 1.7, "colour_CIELAB": {"L*": 94, "a*": -1, "b*": 0, "C*": 1}, "sunlight_absorbed_by_an_opaque_piece_percent": 16, "daylight_through_a_10_nm_film_percent": 20, "width_of_hyperbolic_range_eV": 0.0, "absorption_of_a_small_sphere_in_water_um2_per_um3": {"400 to 700 nm": 7.8, "700 to 1350 nm": 2.0}, "mean_interband_ε2_from_800_to_2500_nm": 47}, "ground_state": {"method": "r²SCAN", "program": "dft", "energy_above_hull_meV_per_atom": 38, "magnetic_order": "none"}, "notes_on_the_results": {"notes": ["The free electrons' plasma energy is 7.57 eV (7.8 across c and 7.1 along c). The mean ε₁ first rises through zero at 8.03 eV, but with an ε₂ of 2.3 that is too damped to count as a plasmon. With such a loss a zero counts only if its width is under a fifth of its energy, and this one's width is more than that energy. The mean ε has no plasmon up to 20 eV.", "Up to 8 eV, the mean ε₂ of the transitions between bands has a local peak of 3.3 at 5.6 eV. It is already over 1 at 0.3 eV, the lowest energy that is looked at, so no onset is given.", "At 633 nm, depending on the polarisation, it reflects 86% across c and 81% along c, a contrast of 5 points.", "Between 0.5 and 5 eV, a small sphere of it in water absorbs with its most prominent peak at 4.24 eV, where its cross-section for each volume is 193 μm² per μm³ and ε is −3.4 + 2.3i for the polarisation that absorbs most. The sphere's plasmon needs ε₁ near −3.5 and a small ε₂."]}, "run_times": {"this_property": ["r²SCAN single point with independent-particle optics (10 atoms, 324 k-points, 162-point k-mesh for the optics, 128 bands, k·p interpolation between the k-points): 77 s on 4 vCPUs (AMD EPYC)."]}}